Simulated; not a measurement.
{"formula": "Cu2HgSiTe4", "space_group": "I-42m", "property": "phonon spectrum", "method": {"name": "harmonic phonons by finite displacements in r²SCAN+rVV10", "program": "The DFT code for the forces and phonopy 4.13 for the interpolation, with our own scripts for the force constants and sums", "known_error": "In our tests of r²SCAN on insulators without moments, the highest optical frequency at Γ, without any longitudinal shift, was typically 1.3% from the measured one (91 crystals) and the entropy at 298 K 1.2% (62), with nine in ten within about 6 and 4%, but one soft polar mode was 30% too low."}, "notes": ["The force constants are from frozen waves at 4 distinct wavevectors, on a superlattice that is at least 12 Å across.", "The LO–TO splitting is from Born charges and ε∞ found by perturbation theory with r²SCAN.", "The optical frequencies at Γ are without the shift of the longitudinal modes.", "The sums over the modes are given whether or not the crystal survives to each temperature, and leave out anharmonicity and thermal expansion.", "An instability between the calculated wavevectors could be missed, as could a weak one to a uniform strain.", "The Debye temperature is that of a Debye spectrum with the same mean frequency, and can lie far from the usual one, which rests on the sound waves.", "The dispersion's lines are in the reciprocal axes of the conventional cell, and run from Γ up to the wave that doubles the primitive cell. A point with * is interpolated, which is least sure for the lowest branches, and can make a real mode imaginary. At ζ = 0 the longitudinal modes have their shift for that direction.", "Wavevectors q are in the reciprocal axes of the conventional cell.", "The values leave out spin–orbit coupling.", "The remaining notes are on the crystal's structure and ground state.", "The ground state's two gaps alone don't show whether spin–orbit coupling has inverted the bands.", "r²SCAN+rVV10 puts Cu's and Ag's filled d levels too high, so such a compound's gap is typically 0.6 to 1.1 eV too narrow, and can close.", "With spin–orbit coupling a gap in r²SCAN+rVV10 is usually too narrow, unless the bands are inverted, so it needn't be nearer the real one than the gap without."], "structure": {"cell": {"a": 6.116, "c": 11.78}, "sites": [["Cu", "4d", 0, 0.5, 0.25], ["Hg", "2a", 0, 0, 0], ["Si", "2b", 0, 0, 0.5], ["Te", "8i", 0.2295, 0.2295, 0.3646]], "relaxed_in": "r²SCAN+rVV10", "starting_structure": "a calculated one from the Materials Project"}, "values": {"has_imaginary_modes": false, "highest_frequency_cm-1": 363, "optical_frequencies_at_gamma_cm-1": [35, 35, 52, 65, 81, 81, 117, 117, 132, 137, 141, 147, 151, 163, 163, 173, 178, 178, 321, 321, 357], "highest_longitudinal_frequency_at_gamma_cm-1": 361, "frequencies_at_zone_boundary_cm-1": {"q = (0, 0, 1)": [30, 30, 38, 44, 44, 52, 72, 72, 95, 97, 119, 119, 137, 148, 150, 159, 163, 163, 167, 179, 179, 331, 331, 360], "q = (1/2, 1/2, 0)": [31, 32, 33, 36, 43, 51, 69, 71, 105, 114, 114, 127, 131, 139, 149, 160, 163, 166, 168, 176, 181, 323, 337, 363], "q = (1/2, 0, 1/2)": [32, 37, 41, 51, 57, 63, 75, 77, 96, 99, 114, 117, 136, 139, 147, 151, 155, 173, 174, 179, 180, 327, 331, 346]}, "dispersion_cm-1": {"(ζ, 0, 0)": {"ζ = 0": [0, 0, 0, 35, 36, 52, 65, 81, 82, 117, 122, 132, 137, 141, 147, 151, 163, 163, 173, 178, 179, 321, 327, 357], "ζ = 1/4*": [23, 27, 37, 41, 49, 55, 63, 80, 81, 112, 116, 132, 136, 142, 147, 148, 158, 166, 177, 178, 180, 323, 329, 351], "ζ = 1/2*": [31, 38, 40, 51, 60, 64, 74, 76, 89, 109, 112, 118, 132, 141, 147, 152, 155, 172, 175, 179, 180, 327, 332, 346], "ζ = 3/4*": [35, 36, 36, 51, 51, 55, 71, 73, 101, 102, 114, 117, 137, 138, 147, 156, 158, 171, 172, 178, 180, 330, 332, 353], "ζ = 1": [30, 30, 38, 44, 44, 52, 72, 72, 95, 97, 119, 119, 137, 148, 150, 159, 163, 163, 167, 179, 179, 331, 331, 360]}, "(ζ, ζ, 0)": {"ζ = 0": [0, 0, 0, 35, 36, 52, 65, 81, 82, 117, 122, 132, 137, 141, 147, 151, 163, 163, 173, 178, 179, 321, 327, 357], "ζ = 1/8*": [16, 20, 31, 35, 43, 53, 63, 80, 82, 115, 117, 134, 137, 140, 147, 149, 161, 163, 176, 179, 179, 323, 326, 354], "ζ = 1/4*": [29, 34, 36, 37, 58, 59, 69, 70, 81, 111, 113, 133, 137, 140, 146, 151, 160, 164, 177, 177, 180, 325, 329, 353], "ζ = 3/8*": [33, 33, 37, 38, 49, 56, 64, 75, 93, 114, 114, 127, 136, 138, 147, 156, 162, 164, 173, 177, 181, 324, 335, 359], "ζ = 1/2": [31, 32, 33, 36, 43, 51, 69, 71, 105, 114, 114, 127, 131, 139, 149, 160, 163, 166, 168, 176, 181, 323, 337, 363]}, "(0, 0, ζ)": {"ζ = 0": [0, 0, 0, 35, 35, 53, 65, 81, 81, 117, 117, 132, 137, 141, 151, 151, 163, 163, 173, 178, 178, 321, 321, 361], "ζ = 1/4*": [12, 12, 23, 36, 36, 53, 63, 80, 80, 117, 117, 132, 137, 138, 150, 153, 163, 163, 173, 178, 178, 322, 322, 361], "ζ = 1/2*": [22, 22, 38, 39, 39, 59, 59, 77, 77, 118, 118, 126, 134, 143, 150, 156, 163, 163, 171, 179, 179, 326, 326, 360], "ζ = 3/4*": [28, 28, 39, 42, 42, 54, 73, 73, 77, 113, 119, 119, 136, 148, 148, 158, 163, 163, 168, 179, 179, 330, 330, 360], "ζ = 1": [30, 30, 38, 44, 44, 52, 72, 72, 95, 97, 119, 119, 137, 148, 150, 159, 163, 163, 167, 179, 179, 331, 331, 360]}}, "density_of_states": {"bin_width_cm-1": 20, "percent_of_modes": [0, 13, 10, 10, 3, 11, 10, 11, 16, 2, 0, 0, 0, 0, 0, 0, 8, 4, 0]}, "mean_frequency_cm-1": 137, "mean_frequency_by_element_cm-1": {"Cu": 128, "Hg": 61, "Si": 309, "Te": 117}, "debye_temperature_of_the_mean_frequency_K": 262, "widest_gap_cm-1": 140, "branch_groups": [{"branches": 21, "range_cm-1": [0, 181], "kinetic_energy_percent": {"Te": 56, "Cu": 29, "Hg": 14}}, {"branches": 2, "range_cm-1": [321, 337], "kinetic_energy_percent": {"Si": 89, "Te": 11}}, {"branches": 1, "range_cm-1": [346, 363], "kinetic_energy_percent": {"Si": 90}}], "zero_point_energy_meV_per_atom": 25.4, "vibrational_free_energy_meV_per_atom": {"50 K": 24, "100 K": 17, "200 K": -10, "298 K": -47, "600 K": -207, "1000 K": -478}, "vibrational_entropy_J_per_K_mol_atoms": {"50 K": 7.9, "100 K": 18.1, "200 K": 32.3, "298 K": 41.6, "600 K": 58.6, "1000 K": 71.2}, "isochoric_heat_capacity_J_per_K_mol_atoms": {"50 K": 11.0, "100 K": 18.1, "200 K": 22.5, "298 K": 23.7, "600 K": 24.6, "1000 K": 24.8}, "isochoric_specific_heat_at_298_K_J_per_g_K": 0.219, "mean_on_site_force_constant_N_per_m": {"Cu": 71, "Hg": 63, "Si": 169, "Te": 130}, "rms_displacement_along_one_axis_at_298_K_Å": {"Cu": 0.133, "Hg": 0.15, "Si": 0.101, "Te": 0.108}, "rms_displacement_along_one_axis_at_0_K_Å": {"Cu": 0.052, "Hg": 0.044, "Si": 0.051, "Te": 0.039}, "rms_displacement_by_axis_at_298_K_Å": {"Cu": {"c": 0.138, "perpendicular to c": 0.131}, "Hg": {"c": 0.153, "perpendicular to c": 0.148}, "Si": {"c": 0.099, "perpendicular to c": 0.102}, "Te": {"c": 0.109, "perpendicular to c": 0.108}}}, "ground_state": {"method": "r²SCAN+rVV10", "program": "dft", "energy_above_hull_meV_per_atom": 0, "magnetic_order": "none"}, "notes_on_the_results": {"notes": ["The zone's boundary is listed only where a wave doubles the cell. The softest mode there has 67% of its kinetic energy on Hg and 29% on Te, and moves the atoms mostly perpendicular to c. Hg moves furthest."]}, "run_times": {"this_property": ["r²SCAN+rVV10 single point (8 atoms, 256 k-points): 21 s on 4 vCPUs (AMD EPYC).", "r²SCAN+rVV10 single point, 34 runs: from 13 s (8 atoms, 256 k-points) to 76 s (16 atoms, 128 k-points) on 16 vCPUs, summing to 18 min.", "r²SCAN DFPT permittivity and Born charges with their ground state (8 atoms, 200 k-points, further k-points of its own for the field's response): 53 s on 16 vCPUs (AMD EPYC).", "phonopy, phonon spectrum and thermal properties from given force constants (8 atoms): 3 s on 4 vCPUs (AMD EPYC).", "phonopy, phonon density of states from given force constants (8 atoms): 2 s on 4 vCPUs (AMD EPYC).", "phonopy, phonon dispersion from given force constants (8 atoms): 2 s on 4 vCPUs (AMD EPYC).", "Together these used 5.2 vCPU-hours."]}}